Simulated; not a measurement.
{"series": "A free film of non-polar orthorhombic (Pbcn) ZrO2 with (011) faces, 8 layers of cations thick, at its crystal's own lattice, with both faces ended alike", "what_changes": "the ending", "about": "These values are gathered from the members' own records, and the series may have further members that aren't given here. A pair of members is compared in the methods that have both. The methods disagree on it if two put it in opposite orders, each by more than any stated margin, and it's otherwise too close to tell if one is within that margin. Signs are counted likewise. A percentage is null where the mean size is within the margin. Agreement between methods doesn't show that they're right.", "quantities": [{"quantity": "the film's gap, in eV", "methods_and_checks": [{"for": ["bare"], "about": "Single points, in VASP unless another code is named, on r²SCAN+rVV10 structures that the learned potential PET-MAD searched, at 0 K with static nuclei. One-shot HSE06 is HSE06's energy and levels on r²SCAN+rVV10's orbitals, without self-consistency. The crystals' ionisation energies in HSE06, one-shot or self-consistent, against 9 from photoemission on oxides and GaN: 7% off on average (our mark is 10%), and 3 are too large in size; the changes between them are 71% off (mark 50%), and 24 of 27 go the right way. This missed our marks. A search with twice the effort, from another seed, found a lower form, by over 0.02 J/m², in 0 of 40 bare films that keep their phase. The largest gain was 0.00 J/m², or 0% of their mean surface energy. The records give the forms so found, but a film with no such start may have missed as much. One-shot gaps are wider than self-consistent ones by 10% in TiO2, 32% in CeO2, and within 5% of them in our other compounds that had both."}, {"for": ["2 × (H2O taken up) on each face", "3 × (H2O taken up) on each face"], "about": "Single points, in VASP unless another code is named, on r²SCAN+rVV10 structures that the learned potential PET-MAD searched, at 0 K with static nuclei. One-shot HSE06 is HSE06's energy and levels on r²SCAN+rVV10's orbitals, without self-consistency. The crystals' ionisation energies in HSE06, one-shot or self-consistent, against 9 from photoemission on oxides and GaN: 7% off on average (our mark is 10%), and 3 are too large in size; the changes between them are 71% off (mark 50%), and 24 of 27 go the right way. This missed our marks. A search with twice the effort, from another seed, found a lower form, by over 0.02 J/m², in 3 of 34 films with an ending or moved ions that keep their phase. The largest gain was 0.09 J/m², or 8% of their mean surface energy. The records give the forms so found, but a film with no such start may have missed as much. With hydrogen on the faces, the levels depend on which of several nearly tied arrangements is lowest. In 33 of our first 94 watered films with several forms, those within 0.1 eV of each other differed by over 0.5 eV in the vacuum's step, and by up to 1.9 eV, or 30% of an ionisation energy. One-shot gaps are wider than self-consistent ones by 10% in TiO2, 32% in CeO2, and within 5% of them in our other compounds that had both."}], "members": [{"member": "bare", "note": "A film that we count as having left this phase is 0.10 J/m² lower in r²SCAN+rVV10. ZrO2's free Pbcn crystal isn't quite a minimum in r²SCAN+rVV10. Any faces with which it leaves its phase are passed over, so its faces needn't be those that it has at other thicknesses.", "r²SCAN+rVV10": 4.42, "one-shot HSE06": 5.53, "HSE06": 5.36}, {"member": "2 × (H2O taken up) on each face", "note": "A film that we count as having left this phase is 0.41 J/m² lower in r²SCAN+rVV10. ZrO2's free Pbcn crystal isn't quite a minimum in r²SCAN+rVV10. Any faces with which it leaves its phase are passed over, so its faces needn't be those that it has at other thicknesses. The bare film that its change counts from lies on another cut of the crystal, so that change includes rearranging the film from one cut to the other. The bare film that its change counts from is only metastable, 0.10 J/m² over one that has left the phase, in r²SCAN+rVV10.", "r²SCAN+rVV10": 4.6, "one-shot HSE06": 5.87}, {"member": "3 × (H2O taken up) on each face", "note": "A film that we count as having left this phase is 0.06 J/m² lower in r²SCAN+rVV10. ZrO2's free Pbcn crystal isn't quite a minimum in r²SCAN+rVV10. The bare film that its change counts from lies on another cut of the crystal, so that change includes rearranging the film from one cut to the other. The bare film that its change counts from is only metastable, 0.10 J/m² over one that has left the phase, in r²SCAN+rVV10.", "r²SCAN+rVV10": 4.71, "one-shot HSE06": 5.96}], "agreement": {"margin": 0.05, "all methods": {"on_each_member's_sign": {"agree": 3, "disagree": 0}, "on_each_pair's_order": {"agree": 3, "disagree": 0}}, "one-shot HSE06 against r²SCAN+rVV10": {"on_each_member's_sign": {"agree": 3, "disagree": 0}, "on_each_pair's_order": {"agree": 3, "disagree": 0}, "mean_difference": 1.21, "mean_absolute_difference_as_percent_of_the_mean_size": 26.4, "mean_absolute_difference_in_changes_between_members_as_percent_of_their_mean_size": 55.2}}}, {"quantity": "the crystal's ionisation energy through the film's faces, as their mean, in eV", "methods_and_checks": [{"for": ["bare"], "about": "Single points, in VASP unless another code is named, on r²SCAN+rVV10 structures that the learned potential PET-MAD searched, at 0 K with static nuclei. One-shot HSE06 is HSE06's energy and levels on r²SCAN+rVV10's orbitals, without self-consistency. The crystals' ionisation energies in HSE06, one-shot or self-consistent, against 9 from photoemission on oxides and GaN: 7% off on average (our mark is 10%), and 3 are too large in size; the changes between them are 71% off (mark 50%), and 24 of 27 go the right way. This missed our marks. A search with twice the effort, from another seed, found a lower form, by over 0.02 J/m², in 0 of 40 bare films that keep their phase. The largest gain was 0.00 J/m², or 0% of their mean surface energy. The records give the forms so found, but a film with no such start may have missed as much. One-shot gaps are wider than self-consistent ones by 10% in TiO2, 32% in CeO2, and within 5% of them in our other compounds that had both."}, {"for": ["2 × (H2O taken up) on each face", "3 × (H2O taken up) on each face"], "about": "Single points, in VASP unless another code is named, on r²SCAN+rVV10 structures that the learned potential PET-MAD searched, at 0 K with static nuclei. One-shot HSE06 is HSE06's energy and levels on r²SCAN+rVV10's orbitals, without self-consistency. The crystals' ionisation energies in HSE06, one-shot or self-consistent, against 9 from photoemission on oxides and GaN: 7% off on average (our mark is 10%), and 3 are too large in size; the changes between them are 71% off (mark 50%), and 24 of 27 go the right way. This missed our marks. A search with twice the effort, from another seed, found a lower form, by over 0.02 J/m², in 3 of 34 films with an ending or moved ions that keep their phase. The largest gain was 0.09 J/m², or 8% of their mean surface energy. The records give the forms so found, but a film with no such start may have missed as much. With hydrogen on the faces, the levels depend on which of several nearly tied arrangements is lowest. In 33 of our first 94 watered films with several forms, those within 0.1 eV of each other differed by over 0.5 eV in the vacuum's step, and by up to 1.9 eV, or 30% of an ionisation energy. One-shot gaps are wider than self-consistent ones by 10% in TiO2, 32% in CeO2, and within 5% of them in our other compounds that had both."}], "members": [{"member": "bare", "note": "A film that we count as having left this phase is 0.10 J/m² lower in r²SCAN+rVV10. ZrO2's free Pbcn crystal isn't quite a minimum in r²SCAN+rVV10. Any faces with which it leaves its phase are passed over, so its faces needn't be those that it has at other thicknesses.", "r²SCAN+rVV10": 6.38, "one-shot HSE06": 7.13, "HSE06": 7.04}, {"member": "2 × (H2O taken up) on each face", "note": "A film that we count as having left this phase is 0.41 J/m² lower in r²SCAN+rVV10. ZrO2's free Pbcn crystal isn't quite a minimum in r²SCAN+rVV10. Any faces with which it leaves its phase are passed over, so its faces needn't be those that it has at other thicknesses. The bare film that its change counts from lies on another cut of the crystal, so that change includes rearranging the film from one cut to the other. The bare film that its change counts from is only metastable, 0.10 J/m² over one that has left the phase, in r²SCAN+rVV10.", "r²SCAN+rVV10": 7.22, "one-shot HSE06": 7.97}, {"member": "3 × (H2O taken up) on each face", "note": "A film that we count as having left this phase is 0.06 J/m² lower in r²SCAN+rVV10. ZrO2's free Pbcn crystal isn't quite a minimum in r²SCAN+rVV10. The bare film that its change counts from lies on another cut of the crystal, so that change includes rearranging the film from one cut to the other. The bare film that its change counts from is only metastable, 0.10 J/m² over one that has left the phase, in r²SCAN+rVV10.", "r²SCAN+rVV10": 6.62, "one-shot HSE06": 7.37}], "agreement": {"margin": 0.05, "all methods": {"on_each_member's_sign": {"agree": 3, "disagree": 0}, "on_each_pair's_order": {"agree": 3, "disagree": 0}}, "one-shot HSE06 against r²SCAN+rVV10": {"on_each_member's_sign": {"agree": 3, "disagree": 0}, "on_each_pair's_order": {"agree": 3, "disagree": 0}, "mean_difference": 0.75, "mean_absolute_difference_as_percent_of_the_mean_size": 11.1, "mean_absolute_difference_in_changes_between_members_as_percent_of_their_mean_size": 0.0}}}, {"quantity": "the mean surface stress, in N/m", "methods_and_checks": [{"for": ["bare"], "about": "Single points, in VASP unless another code is named, on r²SCAN+rVV10 structures that the learned potential PET-MAD searched, at 0 K with static nuclei. One-shot HSE06 is HSE06's energy and levels on r²SCAN+rVV10's orbitals, without self-consistency. It hasn't been checked against measurements. A search with twice the effort, from another seed, found a lower form, by over 0.02 J/m², in 0 of 40 bare films that keep their phase. The largest gain was 0.00 J/m², or 0% of their mean surface energy. The records give the forms so found, but a film with no such start may have missed as much."}, {"for": ["2 × (H2O taken up) on each face", "3 × (H2O taken up) on each face"], "about": "Single points, in VASP unless another code is named, on r²SCAN+rVV10 structures that the learned potential PET-MAD searched, at 0 K with static nuclei. One-shot HSE06 is HSE06's energy and levels on r²SCAN+rVV10's orbitals, without self-consistency. It hasn't been checked against measurements. A search with twice the effort, from another seed, found a lower form, by over 0.02 J/m², in 3 of 34 films with an ending or moved ions that keep their phase. The largest gain was 0.09 J/m², or 8% of their mean surface energy. The records give the forms so found, but a film with no such start may have missed as much."}], "members": [{"member": "bare", "note": "A film that we count as having left this phase is 0.10 J/m² lower in r²SCAN+rVV10. ZrO2's free Pbcn crystal isn't quite a minimum in r²SCAN+rVV10. Any faces with which it leaves its phase are passed over, so its faces needn't be those that it has at other thicknesses.", "r²SCAN+rVV10": -1.7}, {"member": "2 × (H2O taken up) on each face", "note": "A film that we count as having left this phase is 0.41 J/m² lower in r²SCAN+rVV10. ZrO2's free Pbcn crystal isn't quite a minimum in r²SCAN+rVV10. Any faces with which it leaves its phase are passed over, so its faces needn't be those that it has at other thicknesses. The bare film that its change counts from lies on another cut of the crystal, so that change includes rearranging the film from one cut to the other. The bare film that its change counts from is only metastable, 0.10 J/m² over one that has left the phase, in r²SCAN+rVV10.", "r²SCAN+rVV10": 2.64}, {"member": "3 × (H2O taken up) on each face", "note": "A film that we count as having left this phase is 0.06 J/m² lower in r²SCAN+rVV10. ZrO2's free Pbcn crystal isn't quite a minimum in r²SCAN+rVV10. The bare film that its change counts from lies on another cut of the crystal, so that change includes rearranging the film from one cut to the other. The bare film that its change counts from is only metastable, 0.10 J/m² over one that has left the phase, in r²SCAN+rVV10.", "r²SCAN+rVV10": 2.62}]}, {"quantity": "the mean surface energy of its two faces, against free H2O at 0 K, in J/m²", "methods_and_checks": ["Single points, in VASP unless another code is named, on r²SCAN+rVV10 structures that the learned potential PET-MAD searched, at 0 K with static nuclei. One-shot HSE06 is HSE06's energy and levels on r²SCAN+rVV10's orbitals, without self-consistency. r²SCAN+rVV10's adsorption energies of water, with no vibrations, against 10 heats measured on oxides' powders: 39% off on average (our mark is 25%), and 10 are too large in size; the changes between them are 59% off (mark 50%), and 26 of 33 go the right way. This missed our marks. r²SCAN+rVV10's adsorption energies of water and ammonia, with no vibrations, against 6 from thermal desorption off single faces of TiO2 and MgO: 24% off on average (our mark is 25%), and 5 are too large in size; the changes between them are 40% off (mark 50%), and 6 of 6 go the right way. This met our marks. r²SCAN+rVV10's surface energies with water, against 7 measured on powders: 62% off on average (our mark is 25%), and 0 are too large in size; the changes between them are 92% off (mark 50%), and 13 of 17 go the right way. This missed our marks. A search with twice the effort, from another seed, found a lower form, by over 0.02 J/m², in 3 of 34 films with an ending or moved ions that keep their phase. The largest gain was 0.09 J/m², or 8% of their mean surface energy. The records give the forms so found, but a film with no such start may have missed as much."], "members": [{"member": "2 × (H2O taken up) on each face", "note": "A film that we count as having left this phase is 0.41 J/m² lower in r²SCAN+rVV10. ZrO2's free Pbcn crystal isn't quite a minimum in r²SCAN+rVV10. Any faces with which it leaves its phase are passed over, so its faces needn't be those that it has at other thicknesses. The bare film that its change counts from lies on another cut of the crystal, so that change includes rearranging the film from one cut to the other. The bare film that its change counts from is only metastable, 0.10 J/m² over one that has left the phase, in r²SCAN+rVV10.", "r²SCAN+rVV10": 0.41, "r²SCAN": 0.315, "PBEsol": 0.274, "LDA": 0.198, "one-shot HSE06": 0.364}, {"member": "3 × (H2O taken up) on each face", "note": "A film that we count as having left this phase is 0.06 J/m² lower in r²SCAN+rVV10. ZrO2's free Pbcn crystal isn't quite a minimum in r²SCAN+rVV10. The bare film that its change counts from lies on another cut of the crystal, so that change includes rearranging the film from one cut to the other. The bare film that its change counts from is only metastable, 0.10 J/m² over one that has left the phase, in r²SCAN+rVV10.", "r²SCAN+rVV10": -0.14, "r²SCAN": -0.178, "PBEsol": -0.205, "LDA": -0.452, "one-shot HSE06": -0.052}], "agreement": {"margin": 0.02, "all methods": {"on_each_member's_sign": {"agree": 2, "disagree": 0}, "on_each_pair's_order": {"agree": 1, "disagree": 0}}, "r²SCAN against r²SCAN+rVV10": {"on_each_member's_sign": {"agree": 2, "disagree": 0}, "on_each_pair's_order": {"agree": 1, "disagree": 0}, "mean_difference": -0.0665, "mean_absolute_difference_as_percent_of_the_mean_size": 24.2, "mean_absolute_difference_in_changes_between_members_as_percent_of_their_mean_size": 10.4}, "PBEsol against r²SCAN+rVV10": {"on_each_member's_sign": {"agree": 2, "disagree": 0}, "on_each_pair's_order": {"agree": 1, "disagree": 0}, "mean_difference": -0.1, "mean_absolute_difference_as_percent_of_the_mean_size": 36.5, "mean_absolute_difference_in_changes_between_members_as_percent_of_their_mean_size": 12.9}, "LDA against r²SCAN+rVV10": {"on_each_member's_sign": {"agree": 2, "disagree": 0}, "on_each_pair's_order": {"agree": 1, "disagree": 0}, "mean_difference": -0.262, "mean_absolute_difference_as_percent_of_the_mean_size": 95.3, "mean_absolute_difference_in_changes_between_members_as_percent_of_their_mean_size": 18.2}, "one-shot HSE06 against r²SCAN+rVV10": {"on_each_member's_sign": {"agree": 2, "disagree": 0}, "on_each_pair's_order": {"agree": 1, "disagree": 0}, "mean_difference": 0.021, "mean_absolute_difference_as_percent_of_the_mean_size": 24.4, "mean_absolute_difference_in_changes_between_members_as_percent_of_their_mean_size": 24.4}}}, {"quantity": "the film's energy over the compound's usual crystal, against free H2O at 0 K, in meV per cation", "methods_and_checks": ["Single points, in VASP unless another code is named, on r²SCAN+rVV10 structures that the learned potential PET-MAD searched, at 0 K with static nuclei. One-shot HSE06 is HSE06's energy and levels on r²SCAN+rVV10's orbitals, without self-consistency. r²SCAN+rVV10's adsorption energies of water, with no vibrations, against 10 heats measured on oxides' powders: 39% off on average (our mark is 25%), and 10 are too large in size; the changes between them are 59% off (mark 50%), and 26 of 33 go the right way. This missed our marks. r²SCAN+rVV10's adsorption energies of water and ammonia, with no vibrations, against 6 from thermal desorption off single faces of TiO2 and MgO: 24% off on average (our mark is 25%), and 5 are too large in size; the changes between them are 40% off (mark 50%), and 6 of 6 go the right way. This met our marks. r²SCAN+rVV10's surface energies with water, against 7 measured on powders: 62% off on average (our mark is 25%), and 0 are too large in size; the changes between them are 92% off (mark 50%), and 13 of 17 go the right way. This missed our marks. A search with twice the effort, from another seed, found a lower form, by over 0.02 J/m², in 3 of 34 films with an ending or moved ions that keep their phase. The largest gain was 0.09 J/m², or 8% of their mean surface energy. The records give the forms so found, but a film with no such start may have missed as much."], "members": [{"member": "2 × (H2O taken up) on each face", "note": "A film that we count as having left this phase is 0.41 J/m² lower in r²SCAN+rVV10. ZrO2's free Pbcn crystal isn't quite a minimum in r²SCAN+rVV10. Any faces with which it leaves its phase are passed over, so its faces needn't be those that it has at other thicknesses. The bare film that its change counts from lies on another cut of the crystal, so that change includes rearranging the film from one cut to the other. The bare film that its change counts from is only metastable, 0.10 J/m² over one that has left the phase, in r²SCAN+rVV10.", "r²SCAN+rVV10": 265.5, "r²SCAN": 220.4, "PBEsol": 241.7, "LDA": 257.4, "one-shot HSE06": 217.6}, {"member": "3 × (H2O taken up) on each face", "note": "A film that we count as having left this phase is 0.06 J/m² lower in r²SCAN+rVV10. ZrO2's free Pbcn crystal isn't quite a minimum in r²SCAN+rVV10. The bare film that its change counts from lies on another cut of the crystal, so that change includes rearranging the film from one cut to the other. The bare film that its change counts from is only metastable, 0.10 J/m² over one that has left the phase, in r²SCAN+rVV10.", "r²SCAN+rVV10": 100.5, "r²SCAN": 72.7, "PBEsol": 98.1, "LDA": 62.8, "one-shot HSE06": 92.8}], "agreement": {"margin": 3.0, "all methods": {"on_each_member's_sign": {"agree": 2, "disagree": 0}, "on_each_pair's_order": {"agree": 1, "disagree": 0}}, "r²SCAN against r²SCAN+rVV10": {"on_each_member's_sign": {"agree": 2, "disagree": 0}, "on_each_pair's_order": {"agree": 1, "disagree": 0}, "mean_difference": -36.4, "mean_absolute_difference_as_percent_of_the_mean_size": 19.9, "mean_absolute_difference_in_changes_between_members_as_percent_of_their_mean_size": 10.5}, "PBEsol against r²SCAN+rVV10": {"on_each_member's_sign": {"agree": 2, "disagree": 0}, "on_each_pair's_order": {"agree": 1, "disagree": 0}, "mean_difference": -13.1, "mean_absolute_difference_as_percent_of_the_mean_size": 7.2, "mean_absolute_difference_in_changes_between_members_as_percent_of_their_mean_size": 13.0}, "LDA against r²SCAN+rVV10": {"on_each_member's_sign": {"agree": 2, "disagree": 0}, "on_each_pair's_order": {"agree": 1, "disagree": 0}, "mean_difference": -22.9, "mean_absolute_difference_as_percent_of_the_mean_size": 12.5, "mean_absolute_difference_in_changes_between_members_as_percent_of_their_mean_size": 17.9}, "one-shot HSE06 against r²SCAN+rVV10": {"on_each_member's_sign": {"agree": 2, "disagree": 0}, "on_each_pair's_order": {"agree": 1, "disagree": 0}, "mean_difference": -27.8, "mean_absolute_difference_as_percent_of_the_mean_size": 15.2, "mean_absolute_difference_in_changes_between_members_as_percent_of_their_mean_size": 24.4}}}, {"quantity": "the energy of the change from the bare film, against free H2O at 0 K, in eV for each (H2O taken up)", "methods_and_checks": ["Single points, in VASP unless another code is named, on r²SCAN+rVV10 structures that the learned potential PET-MAD searched, at 0 K with static nuclei. One-shot HSE06 is HSE06's energy and levels on r²SCAN+rVV10's orbitals, without self-consistency. r²SCAN+rVV10's adsorption energies of water, with no vibrations, against 10 heats measured on oxides' powders: 39% off on average (our mark is 25%), and 10 are too large in size; the changes between them are 59% off (mark 50%), and 26 of 33 go the right way. This missed our marks. r²SCAN+rVV10's adsorption energies of water and ammonia, with no vibrations, against 6 from thermal desorption off single faces of TiO2 and MgO: 24% off on average (our mark is 25%), and 5 are too large in size; the changes between them are 40% off (mark 50%), and 6 of 6 go the right way. This met our marks. r²SCAN+rVV10's surface energies with water, against 7 measured on powders: 62% off on average (our mark is 25%), and 0 are too large in size; the changes between them are 92% off (mark 50%), and 13 of 17 go the right way. This missed our marks. A search with twice the effort, from another seed, found a lower form, by over 0.02 J/m², in 3 of 34 films with an ending or moved ions that keep their phase. The largest gain was 0.09 J/m², or 8% of their mean surface energy. The records give the forms so found, but a film with no such start may have missed as much."], "members": [{"member": "2 × (H2O taken up) on each face", "note": "A film that we count as having left this phase is 0.41 J/m² lower in r²SCAN+rVV10. ZrO2's free Pbcn crystal isn't quite a minimum in r²SCAN+rVV10. Any faces with which it leaves its phase are passed over, so its faces needn't be those that it has at other thicknesses. The bare film that its change counts from lies on another cut of the crystal, so that change includes rearranging the film from one cut to the other. The bare film that its change counts from is only metastable, 0.10 J/m² over one that has left the phase, in r²SCAN+rVV10.", "r²SCAN+rVV10": -1.762, "r²SCAN": -1.668, "PBEsol": -1.489, "LDA": -1.727, "one-shot HSE06": -1.518}, {"member": "3 × (H2O taken up) on each face", "note": "A film that we count as having left this phase is 0.06 J/m² lower in r²SCAN+rVV10. ZrO2's free Pbcn crystal isn't quite a minimum in r²SCAN+rVV10. The bare film that its change counts from lies on another cut of the crystal, so that change includes rearranging the film from one cut to the other. The bare film that its change counts from is only metastable, 0.10 J/m² over one that has left the phase, in r²SCAN+rVV10.", "r²SCAN+rVV10": -1.615, "r²SCAN": -1.506, "PBEsol": -1.376, "LDA": -1.67, "one-shot HSE06": -1.345}], "agreement": {"margin": 0.03, "all methods": {"on_each_member's_sign": {"agree": 2, "disagree": 0}, "on_each_pair's_order": {"agree": 1, "disagree": 0}}, "r²SCAN against r²SCAN+rVV10": {"on_each_member's_sign": {"agree": 2, "disagree": 0}, "on_each_pair's_order": {"agree": 1, "disagree": 0}, "mean_difference": 0.102, "mean_absolute_difference_as_percent_of_the_mean_size": 6.0, "mean_absolute_difference_in_changes_between_members_as_percent_of_their_mean_size": 10.2}, "PBEsol against r²SCAN+rVV10": {"on_each_member's_sign": {"agree": 2, "disagree": 0}, "on_each_pair's_order": {"agree": 1, "disagree": 0}, "mean_difference": 0.256, "mean_absolute_difference_as_percent_of_the_mean_size": 15.2, "mean_absolute_difference_in_changes_between_members_as_percent_of_their_mean_size": 23.1}, "LDA against r²SCAN+rVV10": {"on_each_member's_sign": {"agree": 2, "disagree": 0}, "on_each_pair's_order": {"agree": 1, "disagree": 0}, "mean_difference": -0.01, "mean_absolute_difference_as_percent_of_the_mean_size": 2.7, "mean_absolute_difference_in_changes_between_members_as_percent_of_their_mean_size": 61.2}, "one-shot HSE06 against r²SCAN+rVV10": {"on_each_member's_sign": {"agree": 2, "disagree": 0}, "on_each_pair's_order": {"agree": 1, "disagree": 0}, "mean_difference": 0.257, "mean_absolute_difference_as_percent_of_the_mean_size": 15.2, "mean_absolute_difference_in_changes_between_members_as_percent_of_their_mean_size": 17.7}}}]}